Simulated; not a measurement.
{"formula": "BiScBr6", "space_group": "C2", "property": "electric field gradients and quadrupole couplings", "method": {"name": "r²SCAN+rVV10", "program": "dft", "known_error": "In our tests on 74 crystals, 83 quadrupole couplings of various elements lay typically 10% from the measured ones, and within 25% four times in five, though small ones can be far off."}, "notes": ["The gradients are for atoms at rest. Vzz is the tensor's principal value of largest size. A coupling is the size of eQVzz/h, for the isotope's tabulated quadrupole moment Q (Stone, IAEA, INDC(NDS)-0833, 2021, and for Bi arXiv:2503.19488). A site's number counts its element's sites in the structure's order. The gradients are calculated with harder PAW data than usual, which can change the gradients at elements other than Bi by about a tenth.", "Spin–orbit coupling is left out, which can move the gradients at and beside Bi. In our tests it moved some heavy elements' by next to nothing, and Bi's in Bi₂Se₃ by over half.", "The remaining notes are on the crystal's structure and ground state.", "Without spin–orbit coupling, the gap in r²SCAN+rVV10 of a compound of Pb, Bi or Po can be far wider than the real one, as it is in PbTe and Bi₂Te₃.", "With spin–orbit coupling a gap in r²SCAN+rVV10 is usually too narrow, so it needn't be nearer the real one than the gap without."], "caution": "Some of these results are doubtful; see the notes after them.", "values": {"sites": {"Bi": {"Vzz_1e21_V_per_m2": 1.03, "asymmetry": 0.72, "Vzz_axis": "towards a neighbouring Br", "isotope": "209Bi", "quadrupole_coupling_size_MHz": 10.5, "highest_NQR_line_MHz": 1.67}, "Sc": {"Vzz_1e21_V_per_m2": -0.22, "asymmetry": 0.68, "isotope": "45Sc", "quadrupole_coupling_size_MHz": 1.17, "highest_NQR_line_MHz": 0.239}, "Br1": {"Vzz_1e21_V_per_m2": -18.9, "asymmetry": 0.81, "isotope": "79Br", "quadrupole_coupling_size_MHz": 141, "highest_NQR_line_MHz": 78.0}, "Br2": {"Vzz_1e21_V_per_m2": -18.9, "asymmetry": 0.85, "isotope": "79Br", "quadrupole_coupling_size_MHz": 141, "highest_NQR_line_MHz": 78.4}, "Br3": {"Vzz_1e21_V_per_m2": -18.9, "asymmetry": 0.82, "isotope": "79Br", "quadrupole_coupling_size_MHz": 141, "highest_NQR_line_MHz": 78.1}}}, "structure": {"cell": {"a": 6.936, "b": 12.03, "c": 6.701, "beta": 110.01}, "sites": [["Bi", "2a", 0, 0, 0], ["Sc", "2a", 0, 0.3324, 0], ["Br", "4c", 0.2346, 0.1777, 0.2519], ["Br", "4c", 0.2309, 0.3322, 0.7559], ["Br", "4c", 0.2371, 0.4874, 0.2486]], "relaxed_in": "r²SCAN+rVV10", "starting_structure": "a guess, made by putting other elements into another crystal's structure, and relaxing or resizing it with learned potentials"}, "ground_state": {"method": "r²SCAN+rVV10", "program": "dft", "energy_above_hull_meV_per_atom": 3, "magnetic_order": "none"}, "notes_on_the_results": {"notes": ["By Löwdin's projections, Bi's p orbital along the axis of Vzz holds 0.67 electrons, and the two across it 0.67 each on average. These counts move charge from anions to cations, so they compare only between sites with like neighbours, and to about 0.03 electron. In our tests an imbalance of under 0.2 electron followed the gradient poorly.", "Where the asymmetry is near 1, Vzz's sign and axis say little."]}, "run_times": {"this_property": ["r²SCAN+rVV10 single point with electric field gradients (8 atoms, 135 k-points, 800 eV cutoff): 1.9 min on 4 vCPUs (Intel Xeon).", "r²SCAN+rVV10 single point (8 atoms, 135 k-points): 30 s on 4 vCPUs (Intel Xeon).", "Together these used 9.4 vCPU-minutes."]}}